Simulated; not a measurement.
{"formula": "YbCo2", "space_group": "Fd-3m", "property": "magnetic moments under pressure", "method": {"name": "r²SCAN, from cells of slightly less and more volume with the shape and atoms relaxed, at 0 K", "program": "dft", "known_error": "In our tests of r²SCAN on three strongly magnetic metals, the net moment's fall with pressure was within 12% of the measured one in two of them, but three times too small in YFe₂, and in 29 crystals whose d ln m/d ln V was 1 or more, another meta-GGA found no magnetic order in half, and typically differed by a factor of two in the rest."}, "notes": ["The values leave out spin–orbit coupling.", "The remaining notes are on the crystal's structure and ground state.", "r²SCAN binds trivalent Yb too weakly, by about 0.6 eV for each Yb atom beyond its usual error, and divalent YbCl₂ by 0.4, in our tests against measurement. It also puts Yb's filled 4f levels too high, which narrows the gap of a compound of divalent Yb or closes it.", "r²SCAN can give a metal moments that are too large, or that the real one lacks, and can choose the wrong order."], "caution": "Some of these results are doubtful; see the notes after them.", "values": {"log_moment_slope_with_log_volume": 0.65, "hydrostatic_bulk_modulus_GPa": 117}, "structure": {"origin_choice": 2, "cell": {"a": 7.106}, "sites": [["Yb", "8a", 0.125, 0.125, 0.125], ["Co", "16d", 0.5, 0.5, 0.5]], "relaxed_in": "r²SCAN", "starting_structure": "a measured one from the Crystallography Open Database"}, "ground_state": {"method": "r²SCAN", "program": "dft", "energy_above_hull_meV_per_atom": 0, "magnetic_order": "ferromagnetic"}, "notes_on_the_results": {"notes": ["With 2% less and more volume (steps of 0.02 in ln V), and the shape and atoms relaxed, in the same magnetic order, the pressure changes by +2.43 and −2.23 GPa, which is a bulk modulus of 117 GPa.", "The integral of the spin density's size, which is 1.51 μB per atom, changes by −1.33% when squeezed and by +1.26% when stretched, so d ln m/d ln V is 0.65. The net moment changes by −0.015 and +0.014 μB per formula unit.", "In this method a strain lowers the structure's energy, so it is mechanically unstable, and these results are for it with its symmetry kept.", "The remaining notes are on the crystal's structure and ground state.", "Spin–orbit coupling takes the ground state's density of states at the Fermi level from 1.10 to 1.49 per eV per atom. So large a change may come from a sharp peak, and is then unreliable."]}, "run_times": {"this_property": ["r²SCAN relaxation in a fixed cell, 3 runs (6 atoms, 1,024 k-points, spin-polarised, 1 step): 19 to 23 s each on 16 vCPUs (AMD EPYC), summing to 64 s."]}}